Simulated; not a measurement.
{"formula": "K2NaFeO3", "space_group": "Cmme", "property": "band gap and magnetic moments under pressure", "method": {"name": "r²SCAN+U (U = 2.5 eV on Fe), from cells of slightly less and more volume with the shape and atoms relaxed, at 0 K", "program": "dft", "known_error": "In our tests of r²SCAN on nine mostly stiff crystals without moments, the gap's dE/d ln V was on average 1.0 eV from the measured one and its dE/dP 7 meV per GPa, though a soft crystal's error per GPa can be many times that, and those tests say nothing of a magnet's slopes."}, "notes": ["The remaining notes are on the crystal's structure and ground state.", "In our tests on oxides, the gap in r²SCAN with a U missed measured ones by 0.5 eV on average, and was about as often too wide as too narrow.", "r²SCAN+U can choose the wrong magnetic order, or give one to a crystal that really has none."], "structure": {"cell": {"a": 6.209, "b": 10.982, "c": 6.671}, "sites": [["K", "4a", 0.25, 0, 0], ["K", "4g", 0, 0.25, 0.3433], ["Na", "4b", 0.25, 0, 0.5], ["Fe", "4g", 0, 0.25, 0.8342], ["O", "4e", 0.25, 0.25, 0], ["O", "8m", 0, 0.1063, 0.6862]], "relaxed_in": "r²SCAN+U (U = 2.5 eV on Fe)", "starting_structure": "a calculated one from the Materials Project"}, "values": {"gap_slope_with_pressure_meV_per_GPa": 58.8, "gap_slope_with_log_volume_eV": -3.47, "least_direct_gap_slope_with_log_volume_eV": -3.5, "log_moment_slope_with_log_volume": 0.07, "hydrostatic_bulk_modulus_GPa": 59.0}, "ground_state": {"method": "r²SCAN+U", "program": "dft", "energy_above_hull_meV_per_atom": 0, "band_gap_eV": 3.09, "magnetic_order": "antiferromagnetic"}, "notes_on_the_results": {"notes": ["With 2% less and more volume (steps of 0.02 in ln V), and the shape and atoms relaxed, in the same magnetic order, the pressure changes by +1.23 and −1.12 GPa, which is a bulk modulus of 59.0 GPa. Each 1% of volume changes a by 0.29%, b by 0.44% and c by 0.27%.", "The r²SCAN+U gap changes by +69 meV when squeezed and by −70 meV when stretched, so dE/d ln V is −3.47 eV and dE/dP is 58.8 meV per GPa.", "The least direct gap changes by +70 meV when squeezed and by −70 meV when stretched, so its dE/d ln V is −3.50 eV and its dE/dP is 59.4 meV per GPa.", "The integral of the spin density's size, which is 0.67 μB per atom, changes by −0.15% when squeezed and by +0.15% when stretched, so d ln m/d ln V is 0.07."]}, "run_times": {"this_property": ["r²SCAN+U relaxation in a fixed cell, 6 runs (28 atoms, 96 k-points, spin-polarised): from 23 s (1 step) to 54 s (2 steps) on 16 vCPUs (AMD EPYC), summing to 3.9 min.", "r²SCAN+U single point with band energies, 3 runs (28 atoms, 96 k-points, bands at 41 k-points, spin-polarised): 33 to 36 s each on 16 vCPUs (AMD EPYC), summing to 1.7 min.", "Together these used 89 vCPU-minutes."]}}